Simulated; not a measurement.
{"formula": "Ca2TiO(PO4)2", "space_group": "Cc", "property": "relaxed structure and formation energy", "method": {"name": "r²SCAN", "program": "dft", "known_error": "On oxides and halides in our tests, it missed measured formation enthalpies by 0.07 eV per atom and volumes by 1% on average. Its competing phases and elements may have used any of our builds. Put on one zero, their energies agreed within 0.13 meV per atom in nine of ten, but about one magnetic run in fifty ended in another state."}, "notes": ["A learned potential took the relaxation's first steps, and DFT finished it. No distortion of lower symmetry was looked for, except any that an order of spins or orbitals brings, so the crystal may be unstable against one.", "The hull is built from a list of measured and predicted phases of these elements, in the same method. Most of those were relaxed by a learned potential and then loosely by DFT, which in a few left the potential's cell as it was.", "In our tests the cohesive energies of 22 transition metals missed by 0.4 eV per atom on average, and a compound carries its elements' errors in proportion.", "A label such as Ca1 counts that element's sites, in the structure's order.", "The formation energy is relative to fcc Ca, ω-Ti (lower in r²SCAN than its usual form), black P (measured enthalpies usually start from red P or else from white P, which lies higher) and O₂ molecules.", "Our list of phases has no other structure of this formula, so none was compared.", "In a wide-gap oxide of Ti, V, Nb, Ta, Mo or W, the gap in r²SCAN is typically 0 to 15% below the measured edge of absorption, by our tests."], "values": {"formation_energy_eV_per_atom": -3.063, "energy_above_hull_meV_per_atom": 10, "cohesive_energy_eV_per_atom": 6.0, "band_gap_eV": 3.35, "gap_is_direct": true, "least_direct_gap_eV": 3.35, "density_g_per_cm3": 3.47, "volume_Å3_per_atom": 11.41, "magnetic_order": "none", "dimensions_of_bonding": 3, "is_polar": true, "nearest_neighbours_Å": {"P–O": 1.51, "Ti–O": 1.75, "Ca–O": 2.39}, "neighbours": {"Ca1": "11 O at 2.45 to 3.08 Å", "Ca2": "8 O at 2.39 to 2.70 Å [2 more O at 3.27 to 3.30 Å]", "Ti": "6 O (1 at 1.75 and 5 at 1.99 to 2.02 Å) [TiO₆ octahedron, uneven bonds, angles 82 to 97°]", "P1 and P2": "4 O at 1.51 to 1.57 Å", "O1": "2 Ti at 1.75 and 2.02 Å (133° apart) and 1 Ca at 2.45 Å", "O2 and O8": "1 P at 1.53 Å and 3 Ca at 2.46 to 2.62 Å", "O3 and O9": "1 P at 1.56 to 1.57 Å, 1 Ti at 2.01 Å (P–O–Ti 128 to 131°) and 2 Ca (1 at 2.39 to 2.40 and 1 at 2.80 to 2.85 Å)", "O4 and O7": "1 P at 1.55 to 1.56 Å, 1 Ti at 1.99 Å (P–O–Ti 134 to 140°) and 1 Ca at 2.68 to 2.70 Å", "O5 and O6": "1 P at 1.51 Å and 3 Ca (2 at 2.50 to 2.52 and 1 at 2.98 to 3.08 Å)"}, "shortest_distances_of_other_pairs_Å": {"Ca–P": 3.02, "Ti–Ti": 3.46, "Ca–Ti": 3.56, "Ca–Ca": 3.58}, "lowest_mixture_of_other_formulas": [{"formula": "Ca2P2O7", "space_group": "P4_1", "share_of_atoms": 0.786, "formation_energy_eV_per_atom": -3.003}, {"formula": "TiO2", "space_group": "I4_1/amd", "share_of_atoms": 0.214, "formation_energy_eV_per_atom": -3.326, "structure_is_from": "the Materials Project"}], "energy_above_that_mixture_meV_per_atom": 10}, "structure": {"cell": {"a": 7.155, "b": 15.482, "c": 6.659, "beta": 120.02}, "sites": [["Ca", "4a", 0, 0.0428, 0], ["Ca", "4a", 0.0045, 0.3781, 0.5068], ["Ti", "4a", 0.2376, 0.2467, 0.2414], ["P", "4a", 0.004, 0.1608, 0.5078], ["P", "4a", 0.0038, 0.4265, 0.0073], ["O", "4a", 0.005, 0.2013, 0.0105], ["O", "4a", 0.1168, 0.1038, 0.7236], ["O", "4a", 0.1174, 0.3658, 0.2241], ["O", "4a", 0.1664, 0.2223, 0.4882], ["O", "4a", 0.1753, 0.482, 0.0012], ["O", "4a", 0.3336, 0.0185, 0.5166], ["O", "4a", 0.3441, 0.2762, 0.0259], ["O", "4a", 0.3896, 0.3963, 0.7925], ["O", "4a", 0.3923, 0.1333, 0.2895]], "relaxed_in": "r²SCAN", "before_relaxation": {"source": "a guess, made by putting other elements into another crystal's structure, and relaxing or resizing it with learned potentials", "space_group": "Cc", "cell": {"a": 7.164, "b": 15.465, "c": 6.647, "beta": 120.09}, "sites": [["Ca", "4a", 0, 0.0433, 0], ["Ca", "4a", 0.0076, 0.377, 0.5119], ["Ti", "4a", 0.2421, 0.2463, 0.2467], ["P", "4a", 0.0081, 0.1605, 0.5132], ["P", "4a", 0.0082, 0.4267, 0.014], ["O", "4a", 0.0088, 0.2015, 0.0164], ["O", "4a", 0.1184, 0.1032, 0.7294], ["O", "4a", 0.1223, 0.3657, 0.2312], ["O", "4a", 0.1727, 0.2215, 0.4964], ["O", "4a", 0.1803, 0.4821, 0.0092], ["O", "4a", 0.3376, 0.0187, 0.523], ["O", "4a", 0.3485, 0.2758, 0.0305], ["O", "4a", 0.3934, 0.3963, 0.7966], ["O", "4a", 0.3983, 0.1336, 0.2961]]}}, "notes_on_the_results": {"notes": ["Through its 11 O, Ca1 shares faces with 4 Ca, edges with 2 Ca, 2 Ti and 3 P, and corners with 4 P. Through its 8 O, Ca2 shares faces with 2 Ca, edges with 2 Ca, 2 Ti and 2 P, and corners with 4 P. Through its 6 O, Ti shares edges with 4 Ca, and corners with 2 Ti (Ti–O–Ti 133°) and 4 P. Through its 4 O, P1 shares edges with 2 Ca, and corners with 4 Ca and 2 Ti. Through its 4 O, P2 shares edges with 3 Ca, and corners with 4 Ca and 2 Ti.", "The TiO₂ in the mixture lies 14 meV per atom below its usual form, which is in space group P4_2/mnm (COD 9001681).", "The relaxed crystal is itself among the listed phases, one built by analogy with a form of Sr₂TiP₂O₉.", "No moments survive from a start with parallel spins.", "The band gap is direct, at the zone-boundary point k = (0, 1, 0). Here k is in the reciprocal axes of the conventional cell."]}, "run_times": {"relaxation_and_ground_state": ["The learned potential PET-MAD, first guess at the structure, which DFT may not use (28 atoms): 16 s on 4 vCPUs (Intel Xeon).", "r²SCAN single point (28 atoms, 32 k-points, spin-polarised): 16 s on 16 vCPUs (AMD EPYC).", "r²SCAN relaxation, 2 runs (28 atoms): 18 s (32 k-points, 8 steps) and 35 s (135 k-points, 2 steps) on 16 vCPUs (AMD EPYC).", "r²SCAN single point with band energies, 3 runs (28 atoms, 32 k-points): from 15 s (bands at 23 k-points) to 32 s (bands at 91 k-points) on 16 vCPUs (AMD EPYC), summing to 63 s.", "Together these used 36 vCPU-minutes."]}}